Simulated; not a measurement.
{"formula": "NaLa2RuO6", "space_group": "P2_1/c", "property": "shifts of the vibrations at Γ with pressure", "method": {"name": "harmonic modes at Γ, from force constants by displacements in r²SCAN, in cells with 2% less and more volume, with the shape and atoms relaxed, in the same magnetic order", "program": "The DFT code, with our own scripts for the modes and their slopes", "known_error": "We haven't tested a magnet's slopes against measurement, but in 14 insulators without moments, half of 62 measured slopes, all under 10 cm⁻¹ per GPa, were met within 0.4."}, "notes": ["A Grüneisen parameter is −d ln ν/d ln V, and a slope is that times the frequency over the bulk modulus, both at zero pressure and 0 K.", "In our tests, two codes' Grüneisen parameters differed by up to 0.15 for lines above 170 cm⁻¹, and mostly by up to 0.4 for those from 90 to 150, and none under 90 was compared. For a line near 90 cm⁻¹ that pressure softens fast, they were −5.9 and −4.4.", "Polar modes are taken at their transverse frequencies.", "The cell's angles change too, so the axes' changes needn't add up to the volume's.", "The remaining notes are on the crystal's structure and ground state.", "r²SCAN can choose the wrong magnetic order, or give one to a crystal that really has none."], "caution": "The crystal's structure or ground state is in some doubt; see the notes after the results.", "values": {"highest_mode_slope_cm-1_per_GPa": 5.7, "highest_mode_gruneisen_parameter": 0.98, "least_gruneisen_parameter_of_modes_from_50_cm-1": 0.25, "modes": [{"frequency_cm-1": 75, "symmetry": "Au", "allowed_in": "infrared", "gruneisen_parameter": 1.8, "slope_cm-1_per_GPa": 1.2, "kinetic_energy_and_motion": "La 78%"}, {"frequency_cm-1": 94, "symmetry": "Ag", "allowed_in": "Raman", "gruneisen_parameter": 1.3, "slope_cm-1_per_GPa": 1.1, "kinetic_energy_and_motion": "La 92%"}, {"frequency_cm-1": 95, "symmetry": "Bg", "allowed_in": "Raman", "gruneisen_parameter": 1.4, "slope_cm-1_per_GPa": 1.2, "kinetic_energy_and_motion": "La 92%"}, {"frequency_cm-1": 97, "symmetry": "Au", "allowed_in": "infrared", "gruneisen_parameter": 2.0, "slope_cm-1_per_GPa": 1.6, "kinetic_energy_and_motion": "La 80%"}, {"frequency_cm-1": 109, "symmetry": "Bu", "allowed_in": "infrared", "gruneisen_parameter": 1.2, "slope_cm-1_per_GPa": 1.1, "kinetic_energy_and_motion": "La 68%, Ru 24%"}, {"frequency_cm-1": 120, "symmetry": "Ag", "allowed_in": "Raman", "gruneisen_parameter": 2.3, "slope_cm-1_per_GPa": 2.4, "kinetic_energy_and_motion": "La 88%"}, {"frequency_cm-1": 122, "symmetry": "Ag", "allowed_in": "Raman", "gruneisen_parameter": 2.2, "slope_cm-1_per_GPa": 2.4, "kinetic_energy_and_motion": "La 83%, O 17%"}, {"frequency_cm-1": 131, "symmetry": "Bg", "allowed_in": "Raman", "gruneisen_parameter": 2.7, "slope_cm-1_per_GPa": 3.0, "kinetic_energy_and_motion": "La 73%, O 27%"}, {"frequency_cm-1": 137, "symmetry": "Bu", "allowed_in": "infrared", "gruneisen_parameter": 3.0, "slope_cm-1_per_GPa": 3.5, "kinetic_energy_and_motion": "O 39%, La 38%, Ru 20%; stretches La–O"}, {"frequency_cm-1": 150, "symmetry": "Bg", "allowed_in": "Raman", "gruneisen_parameter": 1.2, "slope_cm-1_per_GPa": 1.6, "kinetic_energy_and_motion": "La 91%"}, {"frequency_cm-1": 150, "symmetry": "Au", "allowed_in": "infrared", "gruneisen_parameter": 1.4, "slope_cm-1_per_GPa": 1.9, "kinetic_energy_and_motion": "O 32%, Ru 30%, La 24%"}, {"frequency_cm-1": 153, "symmetry": "Bu", "allowed_in": "infrared", "gruneisen_parameter": 1.0, "slope_cm-1_per_GPa": 1.3, "kinetic_energy_and_motion": "Ru 38%, La 26%, O 21%; shifts RuO₆ groups"}, {"frequency_cm-1": 156, "symmetry": "Bu", "allowed_in": "infrared", "gruneisen_parameter": 1.8, "slope_cm-1_per_GPa": 2.4, "kinetic_energy_and_motion": "La 38%, O 32%, Ru 23%"}, {"frequency_cm-1": 164, "symmetry": "Au", "allowed_in": "infrared", "gruneisen_parameter": 1.2, "slope_cm-1_per_GPa": 1.7, "kinetic_energy_and_motion": "Ru 47%, O 28%; shifts RuO₆ groups"}, {"frequency_cm-1": 170, "symmetry": "Au", "allowed_in": "infrared", "gruneisen_parameter": 1.03, "slope_cm-1_per_GPa": 1.5, "kinetic_energy_and_motion": "Ru 39%, La 34%, O 23%"}, {"frequency_cm-1": 189, "symmetry": "Bg", "allowed_in": "Raman", "gruneisen_parameter": 0.81, "slope_cm-1_per_GPa": 1.3, "kinetic_energy_and_motion": "O 83%, La 17%; turns RuO₆ groups"}, {"frequency_cm-1": 199, "symmetry": "Ag", "allowed_in": "Raman", "gruneisen_parameter": 0.98, "slope_cm-1_per_GPa": 1.7, "kinetic_energy_and_motion": "O 75%, La 25%; turns RuO₆ groups"}, {"frequency_cm-1": 228, "symmetry": "Ag", "allowed_in": "Raman", "gruneisen_parameter": 1.08, "slope_cm-1_per_GPa": 2.1, "kinetic_energy_and_motion": "O 93%; turns RuO₆ groups"}, {"frequency_cm-1": 233, "symmetry": "Au", "allowed_in": "infrared", "gruneisen_parameter": 2.75, "slope_cm-1_per_GPa": 5.6, "kinetic_energy_and_motion": "Na 71%, O 21%"}, {"frequency_cm-1": 236, "symmetry": "Bg", "allowed_in": "Raman", "gruneisen_parameter": 0.25, "slope_cm-1_per_GPa": 0.5, "kinetic_energy_and_motion": "O 93%; turns RuO₆ groups"}, {"frequency_cm-1": 246, "symmetry": "Bu", "allowed_in": "infrared", "gruneisen_parameter": 3.04, "slope_cm-1_per_GPa": 6.5, "kinetic_energy_and_motion": "Na 75%"}, {"frequency_cm-1": 249, "symmetry": "Au", "allowed_in": "infrared", "gruneisen_parameter": 1.66, "slope_cm-1_per_GPa": 3.6, "kinetic_energy_and_motion": "O 53%, Na 43%; stretches La–O"}, {"frequency_cm-1": 255, "symmetry": "Bu", "allowed_in": "infrared", "gruneisen_parameter": 2.17, "slope_cm-1_per_GPa": 4.8, "kinetic_energy_and_motion": "Na 79%, O 16%"}, {"frequency_cm-1": 264, "symmetry": "Bg", "allowed_in": "Raman", "gruneisen_parameter": 1.84, "slope_cm-1_per_GPa": 4.2, "kinetic_energy_and_motion": "O 85%; turns RuO₆ groups"}, {"frequency_cm-1": 271, "symmetry": "Au", "allowed_in": "infrared", "gruneisen_parameter": 2.06, "slope_cm-1_per_GPa": 4.8, "kinetic_energy_and_motion": "O 45%, Na 42%"}, {"frequency_cm-1": 277, "symmetry": "Ag", "allowed_in": "Raman", "gruneisen_parameter": 1.39, "slope_cm-1_per_GPa": 3.3, "kinetic_energy_and_motion": "O 97%; turns RuO₆ groups"}, {"frequency_cm-1": 282, "symmetry": "Bu", "allowed_in": "infrared", "gruneisen_parameter": 1.47, "slope_cm-1_per_GPa": 3.6, "kinetic_energy_and_motion": "Na 60%, O 34%"}, {"frequency_cm-1": 289, "symmetry": "Au", "allowed_in": "infrared", "gruneisen_parameter": 2.17, "slope_cm-1_per_GPa": 5.4, "kinetic_energy_and_motion": "Na 77%, O 16%"}, {"frequency_cm-1": 292, "symmetry": "Bu", "allowed_in": "infrared", "gruneisen_parameter": 1.16, "slope_cm-1_per_GPa": 2.9, "kinetic_energy_and_motion": "O 72%, Ru 16%; bends RuO₆ groups"}, {"frequency_cm-1": 308, "symmetry": "Au", "allowed_in": "infrared", "gruneisen_parameter": 0.51, "slope_cm-1_per_GPa": 1.4, "kinetic_energy_and_motion": "O 85%; bends RuO₆ groups"}, {"frequency_cm-1": 319, "symmetry": "Au", "allowed_in": "infrared", "gruneisen_parameter": 1.45, "slope_cm-1_per_GPa": 4.0, "kinetic_energy_and_motion": "O 74%; bends RuO₆ groups"}, {"frequency_cm-1": 320, "symmetry": "Bu", "allowed_in": "infrared", "gruneisen_parameter": 0.58, "slope_cm-1_per_GPa": 1.6, "kinetic_energy_and_motion": "O 84%; bends RuO₆ groups"}, {"frequency_cm-1": 340, "symmetry": "Bu", "allowed_in": "infrared", "gruneisen_parameter": 1.46, "slope_cm-1_per_GPa": 4.3, "kinetic_energy_and_motion": "O 42%, Ru 28%, Na 28%; bends RuO₆ groups"}, {"frequency_cm-1": 355, "symmetry": "Ag", "allowed_in": "Raman", "gruneisen_parameter": 0.4, "slope_cm-1_per_GPa": 1.2, "kinetic_energy_and_motion": "O 99%; bends RuO₆ groups"}, {"frequency_cm-1": 363, "symmetry": "Au", "allowed_in": "infrared", "gruneisen_parameter": 0.54, "slope_cm-1_per_GPa": 1.7, "kinetic_energy_and_motion": "O 67%, Ru 29%; bends RuO₆ groups"}, {"frequency_cm-1": 366, "symmetry": "Bu", "allowed_in": "infrared", "gruneisen_parameter": 0.82, "slope_cm-1_per_GPa": 2.6, "kinetic_energy_and_motion": "O 78%, Ru 20%; bends RuO₆ groups"}, {"frequency_cm-1": 374, "symmetry": "Bg", "allowed_in": "Raman", "gruneisen_parameter": 0.65, "slope_cm-1_per_GPa": 2.1, "kinetic_energy_and_motion": "O 97%; bends RuO₆ groups"}, {"frequency_cm-1": 375, "symmetry": "Bu", "allowed_in": "infrared", "gruneisen_parameter": 0.79, "slope_cm-1_per_GPa": 2.6, "kinetic_energy_and_motion": "O 71%, Ru 25%; bends RuO₆ groups"}, {"frequency_cm-1": 391, "symmetry": "Ag", "allowed_in": "Raman", "gruneisen_parameter": 0.89, "slope_cm-1_per_GPa": 3.0, "kinetic_energy_and_motion": "O 100%; bends RuO₆ groups"}, {"frequency_cm-1": 396, "symmetry": "Au", "allowed_in": "infrared", "gruneisen_parameter": 0.67, "slope_cm-1_per_GPa": 2.3, "kinetic_energy_and_motion": "O 82%; bends RuO₆ groups"}, {"frequency_cm-1": 409, "symmetry": "Ag", "allowed_in": "Raman", "gruneisen_parameter": 0.73, "slope_cm-1_per_GPa": 2.6, "kinetic_energy_and_motion": "O 100%; bends RuO₆ groups"}, {"frequency_cm-1": 410, "symmetry": "Bg", "allowed_in": "Raman", "gruneisen_parameter": 0.76, "slope_cm-1_per_GPa": 2.7, "kinetic_energy_and_motion": "O 99%; bends RuO₆ groups"}, {"frequency_cm-1": 433, "symmetry": "Au", "allowed_in": "infrared", "gruneisen_parameter": 1.47, "slope_cm-1_per_GPa": 5.5, "kinetic_energy_and_motion": "O 89%; bends RuO₆ groups"}, {"frequency_cm-1": 458, "symmetry": "Bu", "allowed_in": "infrared", "gruneisen_parameter": 0.38, "slope_cm-1_per_GPa": 1.5, "kinetic_energy_and_motion": "O 93%; bends RuO₆ groups"}, {"frequency_cm-1": 464, "symmetry": "Bg", "allowed_in": "Raman", "gruneisen_parameter": 0.74, "slope_cm-1_per_GPa": 3.0, "kinetic_energy_and_motion": "O 100%; bends RuO₆ groups"}, {"frequency_cm-1": 509, "symmetry": "Bu", "allowed_in": "infrared", "gruneisen_parameter": 1.66, "slope_cm-1_per_GPa": 7.3, "kinetic_energy_and_motion": "O 90%; stretches Ru–O antisymmetrically"}, {"frequency_cm-1": 512, "symmetry": "Ag", "allowed_in": "Raman", "gruneisen_parameter": 1.64, "slope_cm-1_per_GPa": 7.3, "kinetic_energy_and_motion": "O 100%; stretches Ru–O antisymmetrically"}, {"frequency_cm-1": 514, "symmetry": "Au", "allowed_in": "infrared", "gruneisen_parameter": 1.73, "slope_cm-1_per_GPa": 7.7, "kinetic_energy_and_motion": "O 88%; stretches Ru–O antisymmetrically"}, {"frequency_cm-1": 537, "symmetry": "Ag", "allowed_in": "Raman", "gruneisen_parameter": 1.35, "slope_cm-1_per_GPa": 6.3, "kinetic_energy_and_motion": "O 100%; stretches Ru–O antisymmetrically"}, {"frequency_cm-1": 540, "symmetry": "Bu", "allowed_in": "infrared", "gruneisen_parameter": 1.79, "slope_cm-1_per_GPa": 8.4, "kinetic_energy_and_motion": "O 87%; stretches Ru–O antisymmetrically"}, {"frequency_cm-1": 543, "symmetry": "Bg", "allowed_in": "Raman", "gruneisen_parameter": 1.1, "slope_cm-1_per_GPa": 5.2, "kinetic_energy_and_motion": "O 100%; stretches Ru–O antisymmetrically"}, {"frequency_cm-1": 551, "symmetry": "Au", "allowed_in": "infrared", "gruneisen_parameter": 1.28, "slope_cm-1_per_GPa": 6.1, "kinetic_energy_and_motion": "O 84%; stretches Ru–O antisymmetrically"}, {"frequency_cm-1": 555, "symmetry": "Bu", "allowed_in": "infrared", "gruneisen_parameter": 1.31, "slope_cm-1_per_GPa": 6.3, "kinetic_energy_and_motion": "O 83%, Ru 15%; stretches Ru–O antisymmetrically"}, {"frequency_cm-1": 583, "symmetry": "Bg", "allowed_in": "Raman", "gruneisen_parameter": 1.44, "slope_cm-1_per_GPa": 7.3, "kinetic_energy_and_motion": "O 99%; stretches Ru–O antisymmetrically"}, {"frequency_cm-1": 606, "symmetry": "Au", "allowed_in": "infrared", "gruneisen_parameter": 1.12, "slope_cm-1_per_GPa": 5.9, "kinetic_energy_and_motion": "O 81%, Ru 19%; stretches Ru–O antisymmetrically"}, {"frequency_cm-1": 670, "symmetry": "Bg", "allowed_in": "Raman", "gruneisen_parameter": 0.9, "slope_cm-1_per_GPa": 5.2, "kinetic_energy_and_motion": "O 100%; stretches Ru–O symmetrically"}, {"frequency_cm-1": 675, "symmetry": "Ag", "allowed_in": "Raman", "gruneisen_parameter": 0.98, "slope_cm-1_per_GPa": 5.7, "kinetic_energy_and_motion": "O 100%; stretches Ru–O symmetrically"}], "bulk_modulus_GPa": 115, "percent_change_of_axes_for_1_percent_of_volume": {"a": 0.28, "b": 0.4, "c": 0.29}}, "structure": {"cell": {"a": 5.604, "b": 5.929, "c": 9.745, "beta": 124.61}, "sites": [["Na", "2a", 0, 0, 0], ["La", "4e", 0.2317, 0.0641, 0.7476], ["Ru", "2d", 0.5, 0, 0.5], ["O", "4e", 0.1657, 0.1759, 0.4518], ["O", "4e", 0.2692, 0.7221, 0.4393], ["O", "4e", 0.3748, 0.041, 0.2693]], "relaxed_in": "r²SCAN", "starting_structure": "a measured one from the Crystallography Open Database"}, "ground_state": {"method": "r²SCAN", "program": "dft", "energy_above_hull_meV_per_atom": 0, "magnetic_order": "antiferromagnetic"}, "notes_on_the_results": {"notes": ["A separate calculation of its harmonic spectrum, by frozen waves, found no imaginary mode at its own wavevectors.", "The remaining notes are on the crystal's structure and ground state.", "Without a U, the gap in r²SCAN of a compound with moments on an open d shell can be several times too narrow.", "The ground state leaves out spin–orbit coupling, which is strong on Ru, and can change or remove the moments, and with them the order and any gap."]}, "run_times": {"this_property": ["r²SCAN relaxation in a fixed cell, 9 runs (20 atoms, 150 k-points, spin-polarised): from 34 s (2 steps) to 68 s (4 steps) on 16 vCPUs (AMD EPYC), summing to 8.5 min.", "r²SCAN finite-difference Γ-point phonons with their ground state, 3 runs (20 atoms, 60 k-points, spin-polarised): 18 to 22 min each on 16 vCPUs (Intel Xeon), summing to 58 min.", "Together these used 18 vCPU-hours."]}}